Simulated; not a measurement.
{"formula": "TlGa(SeO4)2", "space_group": "C2/m", "property": "refractive index and optical absorption", "method": {"name": "r²SCAN by independent particles, moved to HSE06's gap, without excitons, local fields, phonons or spin–orbit coupling", "program": "dft", "known_error": "In our tests on 54 crystals with direct gaps over 1.2 eV, it missed the refractive index measured below the gap by 3% on average, while Abbe numbers were about a quarter too high, and absorption near the edge was often only half the measured."}, "notes": ["If p, d or f levels of Tl form a band edge, spin–orbit coupling mixes them, which can shrink the spread between polarisations.", "Coordinates of k are in the reciprocal axes of the conventional cell.", "The remaining notes are on the crystal's structure and ground state.", "The gap in r²SCAN is typically 20 to 30% too narrow, by our tests."], "values": {"refractive_index_at_long_wavelengths": 1.8, "electronic_permittivity": 3.25, "refractive_index_at_589_nm": 1.84, "refractive_index_at_589_nm_by_polarisation": {"nearly perpendicular to the bc plane": 1.82, "along b": 1.82, "at 4° from c": 1.87}, "birefringence_at_long_wavelengths": 0.045, "birefringence_at_589_nm": 0.047, "abbe_number": 37, "onset_of_direct_absorption_at_1_per_μm_eV": 4.86, "onset_above_band_gap_eV": 0.3, "onset_of_direct_absorption_at_10_per_μm_eV": 5.48, "direct_absorption_at_589_nm_per_μm": 0, "efficiency_of_an_ideal_solar_cell_0.5_μm_thick_by_direct_absorption_percent": 0.0}, "structure": {"cell": {"a": 8.254, "b": 5.38, "c": 8.275, "beta": 96.23}, "sites": [["Tl", "2a", 0, 0, 0], ["Ga", "2c", 0, 0, 0.5], ["Se", "4i", 0.3767, 0, 0.6899], ["O", "4i", 0.2359, 0, 0.5327], ["O", "4i", 0.3146, 0, 0.8684], ["O", "8j", 0.0053, 0.2523, 0.326]], "relaxed_in": "r²SCAN", "starting_structure": "a calculated one from the Alexandria database"}, "ground_state": {"method": "r²SCAN", "program": "dft", "energy_above_hull_meV_per_atom": 0, "magnetic_order": "none"}, "notes_on_the_results": {"notes": ["Every transition is moved up by 0.90 eV, which makes the least direct gap 4.82 eV, as in HSE06. The band gap in HSE06 is 4.55 eV, and without phonons nothing is absorbed between the two.", "The transition across r²SCAN's least direct gap, at the zone-boundary point k = (0, 0, 0.5), is allowed: its Kane energy 2|p|²/m is 2.40 eV, as a mean over polarisations. That is summed over the 2 transitions within about 0.03 eV of the lowest.", "Some polarisation reaches 1 per μm at 4.83 eV, and at 5.27 eV all of them do, a spread of 0.44 eV. The first polarisation lies at 7° from c and the last at 21° from a, 82° apart.", "Up to 12 eV, the mean ε₂, smoothed by 0.1 eV, has peaks of 3.6 at 8.1 eV, 3.7 at 9.7 eV and 3.4 at 10.9 eV.", "The onsets share the error of HSE06's gap. In our tests on crystals other than halides to which it gave 4 to 6 eV, HSE06 missed 14 measured band gaps by 0.4 eV on average, nearly always too narrow, and 28 edges of absorption by as much, either way."]}, "run_times": {"this_property": ["HSE06 single point with band energies (12 atoms, 30 k-points, bands at 5 k-points): 10 s on 16 vCPUs (Intel Xeon).", "r²SCAN single point with independent-particle optics (12 atoms, 96 k-points, 48-point k-mesh for the optics, 92 bands, k·p interpolation between the k-points): 73 s on 4 vCPUs (Intel Xeon).", "r²SCAN single point with independent-particle optics (12 atoms, 96 k-points, 1 k-point for the optics, 22 empty bands): 26 s on 4 vCPUs (Intel Xeon).", "Together these used 9.3 vCPU-minutes."]}}